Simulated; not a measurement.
{"formula": "SrCr(PO4)2", "space_group": "C2/m", "property": "band gap and magnetic moments under pressure", "method": {"name": "r²SCAN+U (U = 1 eV on Cr), from cells of slightly less and more volume with the shape and atoms relaxed, at 0 K", "program": "dft", "known_error": "In our tests of r²SCAN on nine mostly stiff crystals without moments, the gap's dE/d ln V was on average 1.0 eV from the measured one and its dE/dP 7 meV per GPa, though a soft crystal's error per GPa can be many times that, and those tests say nothing of a magnet's slopes."}, "notes": ["The remaining notes are on the crystal's structure and ground state.", "r²SCAN+U can choose the wrong magnetic order, or give one to a crystal that really has none."], "caution": "The crystal's structure or ground state is in some doubt; see the notes after the results.", "structure": {"cell": {"a": 7.847, "b": 5.166, "c": 7.358, "beta": 94.75}, "sites": [["Sr", "2a", 0, 0, 0], ["Cr", "2c", 0, 0, 0.5], ["P", "4i", 0.3713, 0, 0.7123], ["O", "4i", 0.2327, 0, 0.5494], ["O", "4i", 0.3074, 0, 0.9], ["O", "8j", 0.0192, 0.2544, 0.3086]], "relaxed_in": "r²SCAN+U (U = 1 eV on Cr)", "starting_structure": "a calculated one from the Open Quantum Materials Database"}, "values": {"gap_slope_with_pressure_meV_per_GPa": 23.4, "gap_slope_with_log_volume_eV": -1.65, "least_direct_gap_slope_with_log_volume_eV": -1.13, "log_moment_slope_with_log_volume": 0.39, "hydrostatic_bulk_modulus_GPa": 70.7}, "ground_state": {"method": "r²SCAN+U", "program": "dft", "energy_above_hull_meV_per_atom": 11, "band_gap_eV": 0.25, "magnetic_order": "ferromagnetic", "kind_of_order_is_decided_in_this_method": false}, "notes_on_the_results": {"notes": ["With 1% less and more volume (steps of 0.01 in ln V), and the shape and atoms relaxed, in the same magnetic order, the pressure changes by +0.72 and −0.70 GPa, which is a bulk modulus of 70.7 GPa. Each 1% of volume changes a by 0.47%, b by 0.09% and c by 0.41%, and the angles too.", "The r²SCAN+U gap changes by +16 meV when squeezed and by −17 meV when stretched, so dE/d ln V is −1.65 eV and dE/dP is 23.4 meV per GPa.", "The least direct gap changes by +11 meV when squeezed and by −11 meV when stretched, so its dE/d ln V is −1.13 eV and its dE/dP is 15.9 meV per GPa.", "The integral of the spin density's size, which is 0.22 μB per atom, changes by −0.38% when squeezed and by +0.40% when stretched, so d ln m/d ln V is 0.39. The net moment doesn't change.", "The remaining notes are on the crystal's structure and ground state.", "The magnetic order is undecided, since the lowest states are too close to rank with confidence.", "The gap depends on the order: in r²SCAN+U and on the same k-points, another state, with opposed spins and no net moment, has a gap that is 0.37 eV wider.", "In our tests on oxides of tetravalent or pentavalent Cr, so narrow a gap in r²SCAN with a U was typically a quarter of HSE06's. So it may be several times too narrow, though the only one that we could set against measurement was too wide."]}, "run_times": {"this_property": ["r²SCAN+U relaxation in a fixed cell, 7 runs (12 atoms, 288 k-points, spin-polarised): from 15 s (2 steps) to 57 s (6 steps) on 16 vCPUs (AMD EPYC), summing to 3.7 min.", "r²SCAN+U single point with band energies, 3 runs (12 atoms, 288 k-points, spin-polarised): from 21 s (bands at 218 k-points) to 27 s (bands at 238 k-points) on 16 vCPUs (AMD EPYC), summing to 71 s.", "Together these used 78 vCPU-minutes."]}}